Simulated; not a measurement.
{"formula": "LiAsF6·H2O", "space_group": "Imma", "property": "spin–orbit splittings at the band edges", "method": {"name": "r²SCAN with spin–orbit coupling", "program": "dft", "known_error": "In our tests on 11 semiconductors with no atom heavier than tellurium, r²SCAN's split-off energies were typically 5% under the measured ones (in Carrier and Wei, arXiv:cond-mat/0403409), while its gaps are usually too narrow, and its spin splittings have had only one test against measurement (Sakano et al., arXiv:1205.3005)."}, "notes": ["The bands, and so the gap, were made self-consistent with spin–orbit coupling, with no atom moved.", "The crystal has an inversion, which with time reversal keeps every level twofold, so no band's spins are split.", "The remaining notes are on the crystal's structure and ground state.", "The gap of a halide in r²SCAN is typically 25 to 35% too narrow, by our tests."], "structure": {"cell": {"a": 7.406, "b": 10.491, "c": 6.129}, "sites": [["Li", "4c", 0.25, 0.25, 0.25], ["H", "8h", 0, 0.1766, 0.5143], ["As", "4a", 0, 0, 0], ["O", "4e", 0, 0.25, 0.4181], ["F", "8h", 0, 0.0293, 0.7221], ["F", "16j", 0.1663, 0.1157, 0.035]], "relaxed_in": "r²SCAN", "starting_structure": "a calculated one from the Materials Project"}, "values": {"r²SCAN_gap_without_the_coupling_eV": 5.68, "r²SCAN_gap_with_the_coupling_eV": 5.68, "valence_top_at": "Γ", "conduction_bottom_at": "Γ", "valence_spin_splitting_meV": 0, "valence_spin_splitting_coefficient_α_eV_Å": 0, "conduction_spin_splitting_meV": 0, "conduction_spin_splitting_coefficient_α_eV_Å": 0}, "ground_state": {"method": "r²SCAN", "program": "dft", "energy_above_hull_meV_per_atom": 0, "magnetic_order": "none"}, "notes_on_the_results": {"notes": ["Without the coupling, neither edge is a threefold level that lies clear of the other bands, so no split-off energy is given."]}, "run_times": {"this_property": ["r²SCAN+SOC single point with band energies (22 atoms, 45 k-points, with a search for the band edges over many further k-points): 18 s on 16 vCPUs (AMD EPYC)."]}}